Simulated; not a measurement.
{"formula": "MgCu4As2", "space_group": "P4_2/mnm", "property": "electric field gradients and quadrupole couplings", "method": {"name": "r²SCAN", "program": "dft", "known_error": "In our tests on 74 crystals, 83 quadrupole couplings of various elements lay typically 10% from the measured ones, and within 25% four times in five, though small ones can be far off."}, "notes": ["The gradients are for atoms at rest. Vzz is the tensor's principal value of largest size. A coupling is the size of eQVzz/h, for the isotope's tabulated quadrupole moment Q (Stone, IAEA, INDC(NDS)-0833, 2021)."], "caution": "Some of these results are doubtful; see the notes after them.", "structure": {"cell": {"a": 7.307, "c": 3.88}, "sites": [["Mg", "2a", 0, 0, 0], ["Cu", "8i", 0.1562, 0.586, 0], ["As", "4f", 0.2816, 0.2816, 0]], "relaxed_in": "r²SCAN", "starting_structure": "a guess, made by putting other elements into a known structure and scaling its cell"}, "values": {"sites": {"Mg": {"Vzz_1e21_V_per_m2": -0.58, "asymmetry": 0.04, "isotope": "25Mg", "quadrupole_coupling_size_MHz": 2.81, "highest_NQR_line_MHz": 0.842}, "Cu": {"Vzz_1e21_V_per_m2": 1.46, "asymmetry": 0.41, "Vzz_axis": "at right angles to c", "isotope": "63Cu", "quadrupole_coupling_size_MHz": 7.76, "highest_NQR_line_MHz": 3.99}, "As": {"Vzz_1e21_V_per_m2": -6.3, "asymmetry": 0.55, "isotope": "75As", "quadrupole_coupling_size_MHz": 47.4, "highest_NQR_line_MHz": 24.8}}}, "ground_state": {"method": "r²SCAN", "program": "dft", "energy_above_hull_meV_per_atom": 58, "magnetic_order": "none"}, "notes_on_the_results": {"notes": ["By Löwdin's projections, Cu's d orbitals hold 9.79 electrons, and dxy + dx²−y² − (dxz + dyz)/2 − dz² is −0.03, with z along the axis of Vzz. These counts move charge from anions to cations, so they compare only between sites with like neighbours, and to about 0.03 electron. A positive imbalance makes Vzz more positive, but uneven p orbitals, which aren't counted, often outweigh it.", "At Mg and As, a coarser mesh of k-points may change the gradient by up to a quarter, or by 0.04 × 10²¹ V/m² where it is small."]}, "run_times": {"this_property": ["r²SCAN single point with electric field gradients (14 atoms, 900 k-points): 11 s on 16 vCPUs (AMD EPYC).", "r²SCAN single point with electric field gradients (14 atoms, 448 k-points): 84 s on 4 vCPUs (Intel Xeon).", "r²SCAN single point (14 atoms, 448 k-points): 1.9 min on 4 vCPUs (Intel Xeon).", "Together these used 16 vCPU-minutes."]}}